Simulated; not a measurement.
{"formula": "Cu2AuGa", "space_group": "P4/mmm", "property": "electric field gradients and quadrupole couplings", "method": {"name": "r²SCAN", "program": "dft", "known_error": "These runs use's own PAW data, which differ from the ground state's."}, "notes": ["The gradients are for atoms at rest. Vzz is the tensor's principal value of largest size. A coupling is the size of eQVzz/h, for the isotope's tabulated quadrupole moment Q (Stone, IAEA, INDC(NDS)-0833, 2021).", "Spin–orbit coupling is left out, which can move the gradients at and beside Au. In our tests it moved some heavy elements' by next to nothing, and Bi's in Bi₂Se₃ by over half."], "caution": "Some of these results are doubtful; see the notes after them.", "structure": {"cell": {"a": 3.833, "c": 3.766}, "sites": [["Cu", "2e", 0, 0.5, 0.5], ["Au", "1a", 0, 0, 0], ["Ga", "1c", 0.5, 0.5, 0]], "relaxed_in": "r²SCAN", "starting_structure": "a calculated one from the Alexandria database"}, "values": {"sites": {"Cu": {"Vzz_1e21_V_per_m2": -3.04, "asymmetry": 0.22, "isotope": "63Cu", "quadrupole_coupling_size_MHz": 16.2, "highest_NQR_line_MHz": 8.15}, "Au": {"Vzz_1e21_V_per_m2": -8.86, "asymmetry": 0.0, "Vzz_axis": "along c", "isotope": "197Au", "quadrupole_coupling_size_MHz": 117, "highest_NQR_line_MHz": 58.6}, "Ga": {"Vzz_1e21_V_per_m2": 0.25, "asymmetry": 0.0, "isotope": "69Ga", "quadrupole_coupling_size_MHz": 1.03, "highest_NQR_line_MHz": 0.513}}}, "ground_state": {"method": "r²SCAN", "program": "dft", "energy_above_hull_meV_per_atom": 31, "magnetic_order": "none"}, "notes_on_the_results": {"notes": ["By Löwdin's projections in the DFT code, Au's d orbitals hold 9.64 electrons, and dxy + dx²−y² − (dxz + dyz)/2 − dz² is −0.06, with z along the axis of Vzz. These counts move charge from anions to cations, so they compare only between sites with like neighbours, and to about 0.03 electron. A positive imbalance makes Vzz more positive, but uneven p orbitals, which aren't counted, often outweigh it.", "The gradient at Au is less sure than the known error says. Those of linear gold(I) were 11 to 38% too small, and those of square-planar gold(III) up to 1.9 mm/s off, most of all where the measured one is near zero.", "At Cu and Ga, a coarser mesh of k-points may change the gradient by up to a quarter, or by 0.04 × 10²¹ V/m² where it is small.", "The remaining notes are on the crystal's structure and ground state.", "Another structure of this formula, one from OQMD in space group Pmmn, lies 26 meV per atom below the crystal."]}, "run_times": {"this_property": ["r²SCAN single point with electric field gradients (4 atoms, 17,640 k-points): 1.8 min on 4 vCPUs (Intel Xeon).", "r²SCAN single point with electric field gradients on a coarser k-mesh as a check (4 atoms, 6,750 k-points): 21 s on 4 vCPUs (Intel Xeon).", "r²SCAN single point (4 atoms, 3,718 k-points): 18 s on 4 vCPUs (AMD EPYC).", "Together these used 9.9 vCPU-minutes."]}}